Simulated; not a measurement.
{"formula": "Ac2HgIO8", "space_group": "C2/m", "property": "relaxed structure and formation energy", "method": {"name": "r²SCAN", "program": "dft", "known_error": "On oxides and halides in our tests, it missed measured formation enthalpies by 0.07 eV per atom and volumes by 1% on average."}, "notes": ["A learned potential took the relaxation's first steps, and DFT finished it. No distortion of lower symmetry was looked for, except any that an order of spins or orbitals brings, so the crystal may be unstable against one.", "The values with spin–orbit coupling rest on a further run, with no atom moved and the spins started along c. All the others leave it out.", "The hull is built from a list of measured and predicted phases of these elements, in the same method. Most of those were relaxed by a learned potential and then loosely by DFT, which in a few left the potential's cell as it was.", "The states at the Fermi level are averaged over about 0.1 eV.", "A label such as O1 counts that element's sites, in the structure's order.", "Our list of phases has no other structure of this formula, so none was compared.", "Actinium has no stable isotope, so this crystal is radioactive.", "Without a U, r²SCAN can turn an insulating oxide or halide with moments into a metal.", "r²SCAN can give a metal moments that are too large, or that the real one lacks, and can choose the wrong order."], "structure": {"cell": {"a": 6.671, "b": 7.278, "c": 8.145, "beta": 94.42}, "sites": [["Hg", "2a", 0, 0, 0], ["Ac", "4i", 0.4502, 0, 0.7469], ["I", "2c", 0, 0, 0.5], ["O", "4i", 0.2686, 0, 0.4516], ["O", "4i", 0.2962, 0, 0.0163], ["O", "8j", 0.0672, 0.1752, 0.6646]], "relaxed_in": "r²SCAN", "before_relaxation": {"source": "a calculated one from the Alexandria database", "space_group": "C2/m", "cell": {"a": 6.719, "b": 7.366, "c": 8.186, "beta": 94.43}, "sites": [["Hg", "2a", 0, 0, 0], ["Ac", "4i", 0.4509, 0, 0.7465], ["I", "2c", 0, 0, 0.5], ["O", "4i", 0.2709, 0, 0.4521], ["O", "4i", 0.2997, 0, 0.0154], ["O", "8j", 0.068, 0.1753, 0.6661]]}}, "values": {"formation_energy_eV_per_atom": -1.752, "energy_above_hull_meV_per_atom": 56, "cohesive_energy_eV_per_atom": 4.38, "band_gap_eV": 0.0, "states_at_fermi_level_per_eV_per_atom": 0.34, "unenhanced_sommerfeld_coefficient_mJ_per_K2_per_mol_of_atoms": 0.8, "density_g_per_cm3": 7.66, "volume_Å3_per_atom": 16.43, "magnetic_order": "ferromagnetic", "kind_of_order_is_decided_in_this_method": true, "net_moment_μB_per_formula_unit": 1.0, "formation_energy_with_spin_orbit_eV_per_atom": -1.745, "band_gap_with_spin_orbit_eV": 0.0, "states_at_fermi_level_with_spin_orbit_per_eV_per_atom": 0.38, "dimensions_of_bonding": 3, "is_polar": false, "nearest_neighbours_Å": {"I–O": 1.86, "Hg–O": 1.97, "Ac–O": 2.47}, "neighbours": {"Hg": "2 O at 1.97 Å (180° apart)", "Ac": "8 O at 2.47 to 2.89 Å", "I": "6 O (2 at 1.86 and 4 at 1.88 Å) [IO₆ octahedron, angles 85 to 95°]", "O1": "1 I at 1.86 Å and 2 Ac at 2.57 and 2.61 Å", "O2": "1 Hg at 1.97 Å and 2 Ac at 2.47 and 2.49 Å", "O3": "1 I at 1.88 Å and 2 Ac at 2.59 and 2.89 Å"}, "shortest_distances_of_other_pairs_Å": {"Hg–Ac": 3.77}, "lowest_mixture_of_other_formulas": [{"formula": "Ac3I2O10", "space_group": "I4/mmm", "share_of_atoms": 0.417, "formation_energy_eV_per_atom": -2.149, "structure_is_by_analogy": true}, {"formula": "Ac3IO8", "space_group": "P6_3mc", "share_of_atoms": 0.333, "formation_energy_eV_per_atom": -2.528, "structure_is_from": "Alexandria"}, {"formula": "HgO", "space_group": "Pnma", "share_of_atoms": 0.167, "formation_energy_eV_per_atom": -0.403, "structure_is_from": "the Materials Project"}, {"formula": "O2", "space_group": "C2/m", "share_of_atoms": 0.083, "formation_energy_eV_per_atom": -0.028, "structure_is_from": "the Materials Project"}], "energy_above_that_mixture_meV_per_atom": 56}, "notes_on_the_results": {"notes": ["Through its 8 O, Ac shares a face with 1 I, edges with 2 Ac, and corners with 4 Ac and 3 I. Through its 6 O, I shares faces with 2 Ac, and corners with 6 Ac. That count leaves out Hg.", "The formation energy is relative to solid Hg, fcc Ac, solid I₂ and O₂ molecules.", "Its Fermi level lies about 0.5 eV below a gap of about 2.7 eV, with 1 hole between them for every 12 atoms."]}, "run_times": {"relaxation_and_ground_state": ["The learned potential PET-MAD, first guess at the structure, which DFT may not use (12 atoms): 18 s on 4 vCPUs (AMD EPYC).", "r²SCAN single point, 7 runs (12 atoms): from 16 s (96 k-points, light settings) to 3.0 min (96 k-points, spin-polarised, light settings) on 4 vCPUs (Intel Xeon), summing to 10 min.", "r²SCAN single point, 5 runs: from 24 s (24 atoms, 48 k-points, spin-polarised, light settings) to 2.3 min (12 atoms, 96 k-points, spin-polarised, light settings) on 16 vCPUs (Intel Xeon), summing to 5.9 min.", "r²SCAN relaxation, 3 runs (12 atoms): from 27 s (216 k-points, 6 steps) to 4.4 min (216 k-points, spin-polarised, 7 steps) on 16 vCPUs, summing to 7.1 min.", "r²SCAN single point with band energies, 2 runs (12 atoms, 486 k-points, spin-polarised): 47 s (bands at 27 k-points) and 2.6 min (bands at 308 k-points) on 16 vCPUs.", "r²SCAN single point with density of states (12 atoms, 108 k-points, 864-point k-mesh for the density of states, spin-polarised): 27 s on 16 vCPUs (AMD EPYC).", "r²SCAN+SOC single point with density of states (12 atoms, 108 k-points, 864-point k-mesh for the density of states): 6.9 min on 16 vCPUs (Intel Xeon).", "Together these used 7.0 vCPU-hours."]}}